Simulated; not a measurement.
{"material": "amorphous Si₆₁H₃₄C₅ at 2.059 g/cm³", "nominal_atomic_percent": {"C": 5.0, "H": 34.0, "Si": 61.0}, "how_its_cells_were_made": "Learned potentials (NEPs) cooled 6 melts of about 130 atoms (starting temperature 2200 to 2400 K) at 4.8 to 21 K/ps, at the stated density. Of several coolings of each, the amorphous one of lowest energy was annealed by the learned potential PET-MAD. The amorphous ones were 6 from NEP89. VASP, in r²SCAN+rVV10 without spin, then relaxed each glass's atoms at 0 K. Springs hindered gas molecules from forming while it was hot. The density is an input. So fast a quench leaves far more dangling bonds than a real film has, and the composition may really crystallise or unmix.", "caution": "Some of these results are doubtful; see the notes after them.", "remarks": ["Some of these results are doubtful; see the notes after them."], "cell": "Number 6 of 6. One cell's values scatter about the glass's.", "atoms_in_the_cell": {"C": 7, "H": 44, "Si": 79}, "structure": {"method": "A learned potential's quench, last relaxed in r²SCAN+rVV10 by our DFT code.", "cubic_cell_side_angstrom": 12.37, "positions_angstrom": {"C": [[5.28, 11.58, 10.72], [6.82, 3.91, 9.73], [6.28, 7.82, 11.27], [7.92, 7.24, 4.11], [7.63, 7.18, 11.01], [6.59, 7.3, 7.83], [8.38, 9.98, 6.57]], "H": [[7.44, 10.02, 9.62], [6.42, 0.71, 8.53], [8.89, 2.88, 11.03], [6.81, 2.87, 10.02], [8.33, 5.23, 6.8], [5.5, 8.14, 1.95], [7.67, 4.11, 9.08], [8.08, 10.82, 7.2], [5.65, 8.18, 4.72], [8.64, 9.13, 7.2], [5.69, 0.18, 11.0], [9.65, 5.02, 10.31], [7.97, 6.62, 11.88], [6.18, 10.43, 1.5], [4.19, 11.62, 10.77], [5.62, 9.86, 8.0], [6.85, 6.26, 8.01], [9.24, 10.26, 5.97], [7.36, 0.95, 9.91], [8.83, 6.76, 3.73], [8.16, 8.25, 4.41], [6.3, 4.37, 6.91], [5.25, 6.14, 5.87], [7.19, 7.94, 8.47], [3.2, 9.86, 7.71], [4.78, 5.83, 9.4], [7.55, 9.7, 5.93], [5.57, 11.34, 9.7], [6.79, 7.55, 6.79], [5.93, 8.37, 10.4], [5.52, 7.06, 11.51], [5.9, 4.16, 9.2], [6.32, 8.51, 12.11], [4.26, 9.38, 9.71], [6.89, 4.53, 10.62], [7.6, 6.5, 10.17], [5.65, 10.81, 11.39], [7.55, 6.67, 4.96], [7.16, 7.26, 3.33], [6.49, 6.1, 1.24], [5.54, 7.45, 8.04], [8.39, 7.93, 10.8], [9.35, 6.34, 8.72], [3.85, 5.68, 0.24]], "Si": [[8.6, 0.53, 0.09], [4.51, 10.12, 7.05], [7.1, 4.75, 1.38], [10.31, 7.0, 1.04], [2.49, 3.78, 8.37], [9.86, 3.96, 11.33], [2.46, 1.2, 0.5], [8.79, 0.59, 10.06], [8.76, 10.6, 9.98], [0.72, 8.57, 0.59], [1.95, 2.48, 4.8], [10.56, 9.27, 9.36], [0.79, 9.41, 5.83], [7.78, 0.16, 4.62], [7.22, 4.13, 3.6], [4.59, 12.27, 6.22], [0.77, 1.03, 7.52], [0.75, 5.92, 5.76], [0.4, 3.99, 2.25], [1.14, 5.84, 3.43], [10.51, 7.21, 8.36], [2.12, 2.47, 2.47], [3.57, 1.95, 9.38], [2.21, 7.63, 6.44], [12.19, 10.15, 7.95], [12.03, 6.8, 11.81], [12.24, 10.44, 1.83], [12.18, 2.38, 5.76], [1.66, 0.59, 9.61], [5.28, 1.38, 7.86], [0.25, 4.15, 9.02], [2.91, 9.06, 10.21], [2.05, 7.37, 8.83], [1.92, 10.85, 2.81], [10.29, 9.93, 3.03], [4.02, 7.95, 1.96], [9.74, 1.47, 8.04], [0.0, 6.46, 9.5], [10.19, 1.1, 1.66], [4.09, 3.72, 2.56], [11.22, 12.14, 7.29], [5.52, 3.12, 0.71], [3.22, 11.4, 1.03], [10.95, 6.8, 6.08], [9.66, 4.92, 6.22], [11.5, 12.0, 0.23], [11.41, 8.52, 4.51], [10.99, 3.45, 7.49], [0.53, 1.18, 11.56], [0.74, 4.87, 0.13], [8.29, 1.85, 6.15], [11.43, 0.27, 5.05], [10.52, 3.29, 2.51], [2.49, 4.36, 6.1], [12.08, 3.32, 11.12], [5.38, 2.84, 4.28], [6.52, 1.07, 1.07], [1.3, 10.67, 9.73], [4.82, 9.4, 4.87], [8.91, 8.9, 1.42], [5.36, 11.62, 1.93], [9.23, 3.42, 4.53], [2.83, 8.93, 3.72], [9.77, 12.11, 3.53], [9.25, 10.6, 12.27], [5.7, 11.49, 4.27], [11.91, 9.93, 11.25], [3.8, 2.73, 11.6], [2.44, 0.57, 5.97], [3.46, 5.96, 3.07], [3.32, 5.59, 9.53], [1.09, 11.53, 4.83], [3.84, 6.18, 5.41], [12.12, 7.43, 2.54], [9.4, 4.81, 1.07], [7.13, 1.8, 3.14], [6.19, 2.96, 6.46], [2.94, 4.9, 11.73], [2.95, 9.11, 0.2]]}}, "density": {"method": "It's an input.", "g_per_cm3": 2.06}, "pressure": {"method": "The static pressure at that density, in r²SCAN+rVV10 by our DFT code.", "known_error": "It was within 1.5 GPa of VASP's in 19 films. It depends on the quench, and isn't a prediction of a deposited film's stress.", "gpa": 2.6}, "thermal_conductivity": {"method": "Calculated by the harmonic theory of Allen and Feldman, in r²SCAN+rVV10 without spin, by our plane-wave PAW DFT code. That relaxed the cell's atoms again at its volume, to 0.003 eV/Å, and found its force constants by perturbation theory, at 500 eV and the k-point (¼, ¼, ¼). They were interpolated to 4×4×4 wavevectors. The long-ranged forces of the Born charges are left out in this cell, where the filled and empty levels at that k-point, which may be a defect's, lie within 0.5 eV, and the levels there are smeared by 0.05 eV. A mode's diffusivity sums its couplings to the others by the heat flux, and we gave that sum's delta function a Gaussian's standard deviation of 1.1 meV, which is four spacings of the lower half of the modes. The modes have Bose–Einstein statistics, and the structure is frozen at every temperature. Anharmonicity, the long free paths of sound waves, any electrons' heat and a film's interfaces are left out.", "known_error": "It failed its check, and can read far too low. For 17 films of silicon nitride, silicon and carbon at room temperature, it gave a median 0.7 of the measured value, and 0.4 to 1.0 for eight in ten. It told them apart no better than one constant does. Hydrogenated silicon came out at a third of the measured value, and a bulk diamond-like carbon at under a tenth. Three carbon films read 0.8 to 1.5 at room temperature, and 0.4 to 0.9 at 100 K.", "cautions": ["Some of these results are doubtful; see the notes after them."], "at_300_k_w_per_m_k": 0.565, "along_x_y_and_z_at_300_k_w_per_m_k": [0.461, 0.586, 0.648], "by_temperature_w_per_m_k": {"100 K": 0.354, "150 K": 0.452, "200 K": 0.509, "250 K": 0.543, "300 K": 0.565, "400 K": 0.59, "500 K": 0.602, "600 K": 0.61}, "notes_on_the_results": {"cautions": ["In this cell, halving or doubling the Gaussian changes the value at 100 K by 11%."]}}, "notes_on_the_results": {"caution": ["Some or all of this glass's cells have partly unmixed, into domains about as wide as a cell. So the values can depend on the cell's size, and needn't be a uniform glass's."], "remarks": ["The cells together hold free molecules, which a real film might lose: 6 C2H6, 21 CH4."]}, "run_times": ["r²SCAN+rVV10 relaxation, perturbation theory and Allen–Feldman sums in our DFT code (130 atoms): 1,483 s on 16 vCPUs (AMD EPYC)."]}